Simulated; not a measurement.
{"material": "amorphous SiO₂/largely crystalline HfO₂ with an oxide layer of 50% Hg and 50% Mo", "family": "dipole layers between amorphous silica and largely crystalline hafnia", "design": {"dopant": "Mo", "codopant": "Hg", "share": 50}, "added_cations_1e14_per_cm2": {"Hg": 3.63, "Mo": 3.63}, "method": "Learned potentials made this structure. NEP89 quenched the two films, and PET-MAD relaxed them, and then, with every mass set to 25 u, melted the middle of the stack at 5000 K, held it at 3200 K for 4.5 ps, cooled it to 1400 K in 9 ps and then to 100 K, and relaxed it. r²SCAN at 500 eV (PAW, Γ point, dipole correction) then relaxed it for up to 12 steps, towards 0.12 eV/Å. Atoms tagged 0 stayed where the potentials put them, and those tagged 2 moved as one body. The undoped stacks' and crystalline oxides' values were calculated beforehand in the DFT code, with the same PAW files. A threshold shift is the vacuum step of a blank, which is the same stack with a layer of HfO₂, less this stack's.", "check_against_measurements": "This method missed its check: for six elements, differences between mean shifts were 0.32 V off, where 0.25 was allowed and predicting no change gives 0.44. That supports a large change's direction, and not its size. The other quantities are unchecked. No measured shift was compared for Hg. No measured shift was compared for Mo.", "limits": "There is no silicon channel, gate metal or fixed charge, and the layer was put at the interface by hand. The potentials have no explicit long-range electrostatics. PET-MAD's energies favour large dipoles more than r²SCAN's do, so it probably exaggerates differences between layers. The slab's free faces can set its gap. The melt's height is fixed by an assumed volume for each oxide, which the added thickness mostly repeats.", "note": "This is one small glass. Its step scatters from glass to glass by 0.6 to 1.2 V, depending on the layer, so only the mean of many is a prediction. A state's shares are as the DFT code divides it among the atoms, and another division would give other shares.", "zero_of_the_shifts": "The blank only adds HfO₂ to HfO₂, which should shift nothing, yet its vacuum step lies 0.26 ± 0.05 V from that of the stack with no layer, for an unknown cause. So the zero of these shifts is unsure by about that much, and those from the blank were mostly more negative than the measured ones.", "threshold_shift_of_all_cells_V": {"mean": -0.669, "standard_error": 0.073, "cells": 98, "mean_from_the_stack_with_no_layer": -0.416}, "r2SCAN": {"vacuum_step_hafnia_less_silica_eV": -1.339, "slab_gap_eV": 3.232, "highest_filled_state_shares": {"Si": 0.0, "O": 0.95, "Hf": 0.05, "Mo": 0.0, "Hg": 0.0}, "lowest_empty_state_shares": {"Si": 0.0, "O": 0.44, "Hf": 0.03, "Mo": 0.25, "Hg": 0.27}, "threshold_shift_V": -0.065, "largest_force_left_eV_per_angstrom": 0.066, "dopants": {"Hg": {"effective_coordination_number": 2.05, "oxygen_bond_angstrom": 2.013, "share_of_its_oxygens_on_Si": 0.17, "share_of_its_oxygens_on_Hf": 0.33}, "Mo": {"effective_coordination_number": 3.72, "oxygen_bond_angstrom": 1.765, "share_of_its_oxygens_on_Si": 0.19, "share_of_its_oxygens_on_Hf": 0.31}}, "Si_O_Si_bridges": 46, "oxygens_on_one_Si": 4, "O_O_bonds": 0}, "structure_from_the_learned_potentials": {"cell_angstrom": [10.5, 10.5, 30.0], "elements": "Si O Si O O Si Si O Si O O O O Si O Si O O O O Si O Si O O Si Si Si O O O O Si O O Si O O O Si O O O Si O Si O O O O O O O Si Si O O O O O O O Si Si Si O Si O O Si O O O Hf O O O Hf Hf O Hf O O O O O O O O O O Hf O O O Hf O O O Hf O O O O O Hf O O O Hf O Hf O Hf Hf O Hf O O O O O Hf Hf O Hf Hf O O O Hf O Hf Hf O O Hf O O O Hf O Hf Hf Mo Mo O O O O Hg O O O Mo O O O Hg Hg O O O O O Mo Hg O", "tags": "000011000110111111111010000111101010110101001101010011001110000000001100122111212212122122211111112122112221221221221211122211112212211221222111111111111111111111111111", "positions_angstrom": [[4.75, 7.036, 8.662], [2.42, 5.132, 5.916], [0.911, 1.338, 6.181], [9.968, 1.146, 5.412], [8.221, 0.89, 12.051], [7.306, 5.624, 9.317], [4.015, 5.354, 6.293], [6.361, 6.863, 8.872], [9.177, 10.267, 5.845], [10.32, 7.75, 10.013], [5.492, 0.655, 12.279], [8.077, 5.046, 8.014], [2.78, 0.884, 17.195], [3.861, 0.744, 12.15], [6.336, 4.664, 10.215], [9.561, 6.842, 11.156], [3.154, 4.496, 10.201], [8.676, 7.666, 12.235], [4.456, 0.249, 9.171], [2.063, 9.025, 9.215], [1.846, 4.802, 9.318], [4.184, 5.686, 7.902], [3.569, 9.438, 9.749], [8.884, 2.545, 8.126], [4.571, 6.675, 5.505], [6.017, 2.934, 6.268], [1.333, 4.062, 6.509], [6.76, 1.441, 11.628], [10.351, 5.719, 12.053], [7.01, 5.537, 12.682], [3.316, 9.975, 11.281], [9.097, 10.41, 7.485], [0.373, 4.224, 11.704], [2.568, 8.235, 5.524], [3.535, 2.201, 11.516], [8.727, 3.839, 7.153], [0.402, 0.597, 12.267], [6.722, 1.352, 9.982], [7.56, 3.459, 6.064], [7.367, 7.094, 13.017], [10.188, 4.301, 6.516], [6.702, 2.967, 12.13], [1.618, 2.688, 5.675], [0.97, 7.788, 8.877], [1.728, 6.363, 8.95], [9.692, 1.372, 11.54], [4.386, 8.223, 7.601], [9.883, 2.958, 11.911], [6.209, 0.022, 7.52], [9.766, 0.96, 9.96], [0.701, 8.116, 7.342], [10.209, 9.089, 5.324], [0.541, 4.282, 10.098], [3.28, 3.794, 11.657], [6.171, 10.5, 5.89], [0.667, 1.459, 7.78], [8.494, 6.035, 10.278], [4.595, 4.504, 12.291], [4.25, 7.907, 9.961], [5.818, 1.536, 5.429], [7.659, 10.104, 5.314], [1.819, 3.884, 8.031], [4.148, 8.184, 5.979], [5.887, 1.155, 8.63], [1.2, 8.951, 6.038], [4.926, 4.071, 5.876], [9.696, 1.158, 8.371], [5.078, 9.391, 5.389], [1.844, 4.015, 12.409], [6.166, 4.452, 11.832], [1.77, 10.483, 6.05], [5.759, 2.565, 7.839], [9.389, 7.88, 20.309], [4.267, 2.49, 24.261], [0.267, 9.494, 22.673], [6.642, 4.198, 21.03], [8.741, 8.355, 17.294], [5.316, 9.496, 20.524], [6.933, 7.74, 23.158], [2.786, 4.431, 17.154], [4.27, 5.989, 24.26], [3.124, 0.741, 24.683], [9.071, 2.552, 19.102], [5.566, 7.738, 24.631], [7.988, 4.084, 17.13], [0.269, 5.992, 22.672], [5.517, 9.492, 22.674], [9.366, 4.34, 20.767], [0.314, 4.24, 24.628], [8.043, 2.49, 22.869], [8.045, 5.99, 22.868], [2.676, 4.228, 19.344], [6.68, 7.736, 20.956], [3.925, 9.471, 18.992], [4.093, 4.224, 20.862], [5.22, 5.975, 20.596], [4.159, 7.776, 20.824], [4.14, 0.722, 20.788], [8.373, 4.24, 24.68], [0.012, 6.018, 20.516], [5.514, 2.491, 22.674], [3.125, 7.741, 24.682], [1.376, 2.498, 19.101], [1.423, 7.703, 21.005], [0.264, 2.489, 22.67], [9.519, 2.489, 24.257], [3.123, 4.241, 24.685], [0.355, 9.745, 14.665], [5.565, 4.239, 24.63], [9.521, 9.489, 24.261], [6.662, 0.807, 20.98], [9.518, 5.989, 24.258], [0.317, 0.741, 24.63], [7.875, 4.214, 19.339], [1.682, 4.24, 23.157], [2.795, 9.491, 22.87], [2.696, 0.746, 19.317], [5.517, 5.99, 22.673], [6.156, 8.066, 12.648], [1.321, 5.973, 19.032], [1.376, 4.26, 20.998], [8.375, 0.742, 24.685], [4.269, 9.49, 24.259], [6.932, 0.74, 23.159], [2.742, 7.427, 17.154], [0.175, 9.462, 20.585], [7.716, 7.623, 19.122], [6.533, 2.563, 19.024], [2.792, 2.491, 22.872], [2.796, 5.989, 22.871], [5.214, 2.508, 20.584], [5.565, 0.742, 24.632], [1.682, 0.74, 23.156], [2.753, 7.743, 19.308], [2.643, 8.46, 14.444], [8.044, 9.491, 22.877], [1.684, 7.74, 23.156], [6.885, 9.534, 19.084], [8.375, 7.737, 24.684], [0.316, 7.742, 24.629], [6.931, 4.24, 23.156], [9.099, 5.915, 18.768], [7.78, 0.923, 19.211], [0.016, 2.501, 20.52], [1.323, 9.794, 13.264], [7.623, 2.613, 16.16], [3.774, 5.852, 14.948], [3.833, 5.979, 19.114], [2.982, 0.478, 13.496], [1.043, 8.394, 12.357], [4.41, 8.16, 13.542], [6.22, 7.59, 17.141], [9.396, 0.476, 20.354], [6.802, 9.731, 15.458], [7.403, 8.266, 16.071], [8.661, 2.627, 14.836], [7.885, 1.112, 17.123], [7.732, 7.116, 14.641], [2.779, 9.725, 16.042], [10.092, 5.826, 16.981], [1.39, 0.742, 21.016], [6.621, 5.911, 19.135], [0.913, 5.823, 15.45], [1.397, 9.48, 19.027], [5.907, 2.75, 15.542], [2.599, 5.914, 16.172], [4.312, 1.99, 16.465], [3.857, 2.515, 19.02]]}, "structure_after_r2SCAN": {"cell_angstrom": [10.5, 10.5, 30.0], "elements": "Si O Si O O Si Si O Si O O O O Si O Si O O O O Si O Si O O Si Si Si O O O O Si O O Si O O O Si O O O Si O Si O O O O O O O Si Si O O O O O O O Si Si Si O Si O O Si O O O Hf O O O Hf Hf O Hf O O O O O O O O O O Hf O O O Hf O O O Hf O O O O O Hf O O O Hf O Hf O Hf Hf O Hf O O O O O Hf Hf O Hf Hf O O O Hf O Hf Hf O O Hf O O O Hf O Hf Hf Mo Mo O O O O Hg O O O Mo O O O Hg Hg O O O O O Mo Hg O", "tags": "000011000110111111111010000111101010110101001101010011001110000000001100122111212212122122211111112122112221221221221211122211112212211221222111111111111111111111111111", "positions_angstrom": [[4.75, 7.036, 8.662], [2.42, 5.132, 5.916], [0.911, 1.338, 6.181], [9.968, 1.146, 5.412], [8.223, 0.881, 12.055], [7.316, 5.633, 9.317], [4.015, 5.354, 6.293], [6.361, 6.863, 8.872], [9.177, 10.267, 5.845], [10.388, 7.741, 10.083], [5.497, 0.695, 12.276], [8.077, 5.046, 8.014], [3.559, 1.11, 17.328], [3.871, 0.796, 12.099], [6.358, 4.678, 10.23], [9.582, 6.817, 11.177], [3.166, 4.554, 10.193], [8.729, 7.661, 12.257], [4.46, 0.248, 9.167], [2.068, 9.026, 9.21], [1.849, 4.813, 9.309], [4.184, 5.686, 7.902], [3.572, 9.439, 9.746], [8.884, 2.545, 8.126], [4.571, 6.675, 5.505], [6.017, 2.934, 6.268], [1.333, 4.062, 6.509], [6.779, 1.462, 11.621], [10.338, 5.669, 12.072], [7.027, 5.571, 12.688], [3.334, 9.997, 11.277], [9.097, 10.41, 7.485], [0.398, 4.188, 11.709], [2.568, 8.235, 5.524], [3.574, 2.231, 11.408], [8.727, 3.839, 7.153], [0.369, 0.482, 12.291], [6.722, 1.367, 9.98], [7.56, 3.459, 6.064], [7.373, 7.142, 12.995], [10.188, 4.301, 6.516], [6.746, 2.988, 12.135], [1.618, 2.688, 5.675], [0.97, 7.788, 8.877], [1.714, 6.359, 8.907], [9.71, 1.315, 11.548], [4.386, 8.223, 7.601], [9.943, 2.897, 11.909], [6.209, 0.022, 7.52], [9.772, 0.937, 9.959], [0.701, 8.116, 7.342], [10.209, 9.089, 5.324], [0.559, 4.285, 10.105], [3.308, 3.815, 11.626], [6.171, 10.5, 5.89], [0.667, 1.459, 7.78], [8.512, 6.064, 10.259], [4.618, 4.499, 12.295], [4.241, 7.904, 9.958], [5.818, 1.536, 5.429], [7.659, 10.104, 5.314], [1.819, 3.884, 8.031], [4.148, 8.184, 5.979], [5.887, 1.155, 8.63], [1.2, 8.951, 6.038], [4.926, 4.071, 5.876], [9.696, 1.158, 8.371], [5.078, 9.391, 5.389], [1.88, 3.999, 12.395], [6.194, 4.472, 11.845], [1.77, 10.483, 6.05], [5.759, 2.565, 7.839], [10.226, 8.155, 20.481], [5.063, 2.754, 24.436], [1.063, 9.758, 22.847], [7.438, 4.473, 21.191], [8.856, 8.161, 17.304], [6.115, 9.756, 20.693], [7.729, 8.004, 23.333], [3.558, 4.713, 17.309], [5.066, 6.253, 24.434], [3.92, 1.005, 24.857], [9.858, 2.807, 19.3], [6.362, 8.002, 24.805], [8.804, 4.327, 17.317], [1.065, 6.256, 22.847], [6.314, 9.757, 22.849], [10.166, 4.594, 20.953], [1.11, 4.504, 24.802], [8.839, 2.754, 23.044], [8.842, 6.254, 23.042], [3.474, 4.489, 19.488], [7.475, 7.995, 21.157], [4.731, 9.743, 19.158], [4.892, 4.482, 21.006], [6.014, 6.242, 20.756], [4.963, 8.041, 20.975], [4.936, 0.986, 20.954], [9.17, 4.504, 24.855], [0.838, 6.258, 20.695], [6.311, 2.755, 22.848], [3.922, 8.005, 24.856], [2.165, 2.759, 19.265], [2.242, 7.967, 21.165], [1.06, 2.753, 22.844], [10.315, 2.753, 24.432], [3.919, 4.505, 24.86], [0.512, 9.859, 14.837], [6.361, 4.503, 24.805], [10.318, 9.753, 24.435], [7.467, 1.069, 21.146], [10.314, 6.253, 24.432], [1.113, 1.005, 24.804], [8.675, 4.476, 19.521], [2.478, 4.504, 23.331], [3.592, 9.755, 23.045], [3.503, 1.0, 19.47], [6.314, 6.254, 22.848], [6.185, 8.086, 12.486], [2.111, 6.206, 19.201], [2.18, 4.516, 21.167], [9.172, 1.006, 24.86], [5.065, 9.754, 24.434], [7.728, 1.004, 23.334], [3.35, 7.693, 17.314], [1.006, 9.734, 20.767], [8.557, 7.878, 19.363], [7.332, 2.817, 19.187], [3.589, 2.755, 23.046], [3.592, 6.253, 23.045], [6.01, 2.767, 20.744], [6.362, 1.006, 24.806], [2.478, 1.004, 23.33], [3.554, 8.009, 19.448], [2.888, 8.733, 14.614], [8.84, 9.755, 23.051], [2.48, 8.004, 23.331], [7.686, 9.768, 19.251], [9.171, 8.002, 24.859], [1.112, 8.006, 24.803], [7.728, 4.504, 23.331], [9.908, 6.17, 18.999], [8.576, 1.174, 19.376], [0.821, 2.761, 20.691], [1.405, 9.857, 13.396], [8.424, 2.856, 16.343], [4.371, 6.17, 15.044], [4.626, 6.247, 19.275], [2.991, 0.616, 13.454], [1.222, 8.357, 12.634], [4.543, 8.35, 13.535], [6.102, 7.728, 17.012], [10.204, 0.707, 20.485], [7.035, 9.918, 15.704], [7.433, 8.317, 16.138], [9.434, 2.879, 14.998], [8.704, 1.346, 17.282], [7.652, 7.262, 14.613], [3.285, 10.058, 16.084], [10.772, 6.098, 17.149], [2.203, 1.003, 21.184], [7.409, 6.212, 19.271], [1.579, 6.02, 15.619], [2.192, 9.753, 19.181], [6.706, 3.002, 15.746], [3.261, 6.181, 16.332], [5.128, 2.168, 16.628], [4.659, 2.758, 19.163]]}, "run_times": ["melt and quench of 2 cells with the learned potential PET-MAD, 64 runs (168 atoms): 3,523 to 6,731 s each on 4 vCPUs (AMD EPYC, Intel Xeon).", "r²SCAN relaxation, 121 runs (168 atoms): 166 to 1,417 s each on 16 vCPUs (AMD EPYC, Intel Xeon).", "HSE06 single point, 3 runs (168 atoms): 482 to 1,076 s each on 16 vCPUs (AMD EPYC, Intel Xeon)."]}